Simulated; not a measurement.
{"formula": "Co3Ni4", "space_group": "I4/mmm", "property": "shifts of the vibrations at Γ with pressure", "method": {"name": "harmonic modes at Γ, from force constants by displacements in r²SCAN, in cells with 2% less and more volume, with the shape and atoms relaxed, in the same magnetic order", "program": "The DFT code, with our own scripts for the modes and their slopes", "known_error": "In our only test on a metal, Sb, the slope was nearly twice the measured one, while in 14 insulators without moments, half of 62 measured slopes, all under 10 cm⁻¹ per GPa, were met within 0.4."}, "notes": ["A Grüneisen parameter is −d ln ν/d ln V, and a slope is that times the frequency over the bulk modulus, both at zero pressure and 0 K.", "In our tests, two codes' Grüneisen parameters differed by up to 0.15 for lines above 170 cm⁻¹, and mostly by up to 0.4 for those from 90 to 150, and none under 90 was compared. For a line near 90 cm⁻¹ that pressure softens fast, they were −5.9 and −4.4.", "In our tests on 20 non-magnetic metals in r²SCAN, 1.5 times the k-points along each axis changed the highest line's Grüneisen parameter by 3% or less in 18, and by 10 and 14% in the other two.", "The k-points can move a metal's low modes far: in our tests a denser mesh raised one by half in one metal, and made a large imaginary one real in another.", "The remaining notes are on the crystal's structure and ground state.", "r²SCAN puts the magnetic metals Cr, Fe and Co too low in energy beside many of their compounds, so one that has been made can seem unstable, most of all where that element is among its competing phases.", "r²SCAN can give a metal moments that are too large, or that the real one lacks, and can choose the wrong order."], "caution": "Some of these results are doubtful; see the notes after them.", "values": {"highest_mode_slope_cm-1_per_GPa": 2.8, "highest_mode_gruneisen_parameter": 2.11, "least_gruneisen_parameter_of_modes_from_50_cm-1": 1.7, "modes": [{"frequency_cm-1": 101, "symmetry": "Eu", "allowed_in": "infrared", "gruneisen_parameter": 1.7, "slope_cm-1_per_GPa": 0.8, "kinetic_energy_and_motion": "Co 71%, Ni 29%"}, {"frequency_cm-1": 104, "symmetry": "Eg", "allowed_in": "Raman", "gruneisen_parameter": 1.7, "slope_cm-1_per_GPa": 0.8, "kinetic_energy_and_motion": "Ni 87%"}, {"frequency_cm-1": 150, "symmetry": "A1g", "allowed_in": "Raman", "gruneisen_parameter": 1.9, "slope_cm-1_per_GPa": 1.3, "kinetic_energy_and_motion": "Ni 89%"}, {"frequency_cm-1": 153, "symmetry": "A2u", "allowed_in": "infrared", "gruneisen_parameter": 1.9, "slope_cm-1_per_GPa": 1.3, "kinetic_energy_and_motion": "Co 74%, Ni 26%"}, {"frequency_cm-1": 169, "symmetry": "Eg", "allowed_in": "Raman", "gruneisen_parameter": 1.8, "slope_cm-1_per_GPa": 1.4, "kinetic_energy_and_motion": "Ni 53%, Co 47%"}, {"frequency_cm-1": 177, "symmetry": "Eu", "allowed_in": "infrared", "gruneisen_parameter": 1.86, "slope_cm-1_per_GPa": 1.5, "kinetic_energy_and_motion": "Co 54%, Ni 46%"}, {"frequency_cm-1": 201, "symmetry": "Eg", "allowed_in": "Raman", "gruneisen_parameter": 1.84, "slope_cm-1_per_GPa": 1.7, "kinetic_energy_and_motion": "Ni 61%, Co 39%"}, {"frequency_cm-1": 206, "symmetry": "Eu", "allowed_in": "infrared", "gruneisen_parameter": 2.0, "slope_cm-1_per_GPa": 1.9, "kinetic_energy_and_motion": "Ni 68%, Co 32%"}, {"frequency_cm-1": 252, "symmetry": "A1g", "allowed_in": "Raman", "gruneisen_parameter": 2.0, "slope_cm-1_per_GPa": 2.3, "kinetic_energy_and_motion": "Ni 67%, Co 33%"}, {"frequency_cm-1": 257, "symmetry": "A2u", "allowed_in": "infrared", "gruneisen_parameter": 2.05, "slope_cm-1_per_GPa": 2.4, "kinetic_energy_and_motion": "Ni 56%, Co 44%"}, {"frequency_cm-1": 284, "symmetry": "A1g", "allowed_in": "Raman", "gruneisen_parameter": 2.02, "slope_cm-1_per_GPa": 2.6, "kinetic_energy_and_motion": "Co 56%, Ni 44%"}, {"frequency_cm-1": 294, "symmetry": "A2u", "allowed_in": "infrared", "gruneisen_parameter": 2.11, "slope_cm-1_per_GPa": 2.8, "kinetic_energy_and_motion": "Ni 60%, Co 40%"}], "bulk_modulus_GPa": 222, "percent_change_of_axes_for_1_percent_of_volume": {"a": 0.33, "c": 0.35}}, "structure": {"cell": {"a": 2.459, "c": 24.513}, "sites": [["Co", "2a", 0, 0, 0], ["Co", "4e", 0, 0, 0.2855], ["Ni", "4e", 0, 0, 0.1434], ["Ni", "4e", 0, 0, 0.4287]], "relaxed_in": "r²SCAN", "starting_structure": "a calculated one from the Alexandria database"}, "ground_state": {"method": "r²SCAN", "program": "dft", "energy_above_hull_meV_per_atom": 19, "magnetic_order": "ferromagnetic"}, "notes_on_the_results": {"notes": ["If it's really a metal, free electrons largely hide the infrared lines.", "A separate calculation of its harmonic spectrum, by frozen waves, found no imaginary mode at its own wavevectors."]}, "run_times": {"this_property": ["r²SCAN relaxation in a fixed cell, 7 runs (7 atoms, 1,323 k-points, spin-polarised): from 13 s to 26 s (both of those: 1 step) on 16 vCPUs, summing to 2.2 min.", "r²SCAN finite-difference Γ-point phonons with their ground state, 3 runs (7 atoms, 1,323 k-points, spin-polarised): 9.0 to 12 min each on 16 vCPUs (Intel Xeon), summing to 31 min.", "Together these used 8.8 vCPU-hours."]}}